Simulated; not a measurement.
{"property": "capture of carriers at a defect's level", "host": "β-Si₃N₄", "formula": "Si3N4", "space_group": "P6_3/m", "defect": "Mg on a site of Si next to P on a site of Si", "symbol": "Mg_Si–P_Si", "level": "(-2/-3)", "method": "Every value is calculated by DFT, and not measured, in our plane-wave PAW DFT code. Each is under its method's name: the screened hybrid HSE06; DD-r²SCAN, which is r²SCAN with a share of 1/ε∞ = 0.248 of unscreened exact exchange; the middle-range hybrid HISS; or plain r²SCAN, whose gap is too narrow. The cell has 168 sites, on r²SCAN's lattice, with one mean-value k-point and smooth cutoffs centred on 480 eV (HSE06 and HISS) and 510 eV (DD-r²SCAN and r²SCAN). Each charge's start came from a search of many sites, shapes and spins in r²SCAN and HSE06, on an earlier build. HSE06 relaxed those starts. To find two states that a downhill path joins, one charge's structure is then given the other charge and relaxed. Each method relaxed both states at those spins, and followed each along the line through the minima, with closed shells kept unpolarised. Lower electronic states were searched for at both minima's structures, and not at the other points. The points take a looser SCF tolerance than the default, which moved a test's energy by under 0.2 meV. Where the carrier leaves its orbital on the defect, the difference of the two curves is extended as a straight line. Levels have Kumagai and Oba's correction (Phys. Rev. B 89, 195205), and count from that method's own band edges. The ions beyond the cell are added, as a second vibration that a point charge displaces, to the relaxation energies, Huang–Rhys factors, light, barriers and cross-sections. Cross-sections follow Alkauskas, Yan and Van de Walle (Phys. Rev. B 90, 075202), on each method's anharmonic curves. All take HSE06's electron–phonon coupling with the bands within 26 meV of the edge, uncorrected for the cell's charge, and a point charge's Sommerfeld factor at HSE06's harmonic mean mass. That analysis is by our own code. There is no spin–orbit coupling, dispersion term, vibrational entropy or narrowing of the gap by vibrations.", "lab_check": {"result": "This kind missed most of the marks that were set before it was compared with measurements. Only its levels passed. The figures are HSE06's, mostly for Si, Ge and GaN, and no gate oxide or silicon nitride was checked.", "levels": "Passed in HSE06 and DD-r²SCAN, and missed in the other two. 55 of 57 were found, and missed by 0.13 eV on average (10% of the gap), and by up to 0.67. DD-r²SCAN's missed by 0.13, HISS's by 0.18 and r²SCAN's by 0.28. Differences within a host missed by 0.14 eV, which is 90% of their mean size, though those over 0.2 eV had the right sign in 93% of pairs. The only three in oxides (Ga₂O₃ and ZnO) were all about 0.4 eV too shallow (34 to 71% of their depth). HSE06's gaps of GaN and AlN are 8% too narrow, and the other hybrids' 5 to 16% too wide. Oxides' gaps may be further off.", "relaxation_energies": "Missed. 20 were too large by 0.17 eV on average (53% of the measured mean), as an offset and not a factor, and the other hybrids' were larger still. In GaN about 0.07 eV of that comes from how the measured ones are defined. Changes within a host were good to 28%, and those over 0.1 eV had the right sign in 96% of pairs. Ten phonon energies were 37% too low, largely as they leave out the ions beyond the cell.", "light": "Missed. All 16 energies were too low, by 0.45 eV on average (17%; DD-r²SCAN's missed by 12% and HISS's by 11%) and by up to 1.3 in ZnO, though changes over 0.2 eV within a host all had the right sign. Ten widths in GaN were within 11% on average, but their order was unreliable.", "cross_sections": "Missed badly. 30 of 44 got a value. The 16 that release under three times their relaxation energy were off by a median factor of 10, and by up to 10⁵. The other 14 were off by a median factor of about 6,000, and by up to 10¹⁰ or more, nearly all too low, as were all 7 at attractive centres.", "barriers": "Missed. The cross-sections' own had a value for only 11, which missed by 0.02 eV on average, or as much as their size. Of the 16 classical barriers on the curves, 8 were under 0.1 eV, and the rest were 0.12 to 2.3 eV. So a high barrier or a small cross-section here doesn't show that the real capture is slow."}, "known_error": "A random sample, of 69 levels of 25 defects, was repeated in HSE06 in a cell about twice as large, at one k-point. In gaps over 2 eV the levels moved by 0.3% of the gap on average, the relaxation energies by 1.5% of their mean and the barriers by 5% of theirs. In narrower gaps those were 1.3%, 7% and 27%, the last mostly in a few cases. Cross-sections typically moved under twofold, but at worst by over 10⁵ (in Ge). By the later, fuller set of those repeats, about one in nine distances between the minima, and one in seven Huang–Rhys factors, moved by 10% or more. Searching 26 crossings in all coordinates changed their barriers by about 20% of their mean, and lowered 5 by over 0.1 eV. In a small cell, VASP's HSE06 repeated 172 sums of the two relaxation energies to 0.3% of their mean in the wider gaps, and to 0.5% in the narrower. In one more it ended in another electronic state, and was 55% higher. A barrier that rests on an extended curve is rough. Searching 61 defects again, with three times the random moves, found a lower state at 7 of their 183 stable charges (4%).", "definitions": "Q is the mass-weighted distance along the straight line from the higher charge's minimum (x = 0) to the lower's (x = 1). A charge's relaxation energy is its energy at the other's structure above its own minimum. Its phonon energy is from the cell's curvature along Q about that minimum, and its Huang–Rhys factor counts the phonons in its relaxation. A barrier on the curves is the least classical energy at which the two states meet, with the carrier at its band's edge. Tunnelling or a crossing off the line can make a real activation energy far lower, and a repulsive centre's field adds to it. Marcus's is (released − λ)²/4λ, for the mean relaxation energy λ, where the two are within twofold. A capture is inverted if it releases more than the final charge's relaxation energy. Light's energies are vertical ones, between the level and that band's edge. They're given where they lie in the gap and both charges keep the carrier on the defect, and don't show that it glows. A width is at half height, for a Gaussian. It takes one vibration along the line for all those in the cell, and so is narrower than they would give wherever soft and stiff ones both take part. A cross-section is for direct capture by many phonons alone, into one final structure, and is the coefficient over √(3kT/m), with the density-of-states mass. It leaves out capture through excited or hydrogen-like states, other vibrations, Auger capture and light, so a real one can be far larger. The carrier is taken to be in its band, though many oxides trap holes by themselves. A host's atom between the sites, with an empty site beside it, has sometimes just swung aside by about 1 Å, with its bonds whole. A small v is a vacancy.", "notes_with_values_in_HSE06_unless_they_name_another_method": ["Some of these results are doubtful; see the notes after them."], "band_gap_eV": {"HSE06": 5.77, "DD-r²SCAN": 6.95, "HISS": 6.62, "r²SCAN": 4.99}, "level_above_valence_band_eV": {"HSE06": 3.37, "DD-r²SCAN": 4.04, "HISS": 3.99, "r²SCAN": 2.79}, "distance_between_the_minima_u½Å": {"HSE06": 2.35, "DD-r²SCAN": 2.3, "HISS": 2.31, "r²SCAN": 2.32}, "longest_move_of_an_atom_Å": {"HSE06": 0.38, "DD-r²SCAN": 0.38, "HISS": 0.38, "r²SCAN": 0.38}, "part_of_each_relaxation_energy_from_ions_beyond_the_cell_eV": 0.21, "states": [{"charge": -2, "net_spin_μB": 1, "structure_in_HSE06": "One P lies between the sites, with 3 N at 1.58 to 1.67 Å. One Mg lies on a 4-fold site of Si, with 4 N at 1.93 to 1.98 Å. A 4-fold site of Si is empty, 1.09 Å from the P and 2.83 Å from the Mg. Those two atoms are 3.11 Å apart.", "relaxation_energy_eV": {"HSE06": 1.2, "DD-r²SCAN": 1.31, "HISS": 1.36, "r²SCAN": 1.05}, "phonon_energy_meV": {"HSE06": 38, "DD-r²SCAN": 41, "HISS": 41, "r²SCAN": 38}, "Huang_Rhys_factor": {"HSE06": 28.0, "DD-r²SCAN": 29.0, "HISS": 30.0, "r²SCAN": 24.0}}, {"charge": -3, "net_spin_μB": 0, "structure_in_HSE06": "One P lies between the sites, with 3 N at 1.64 to 1.80 Å. One Mg lies on a 4-fold site of Si, with 4 N at 1.94 to 2.01 Å. A 4-fold site of Si is empty, 1.47 Å from the P and 2.74 Å from the Mg. Those two atoms are 3.19 Å apart.", "relaxation_energy_eV": {"HSE06": 1.58, "DD-r²SCAN": 1.64, "HISS": 1.68, "r²SCAN": 1.54}, "phonon_energy_meV": {"HSE06": 47, "DD-r²SCAN": 49, "HISS": 49, "r²SCAN": 47}, "Huang_Rhys_factor": {"HSE06": 31.0, "DD-r²SCAN": 31.0, "HISS": 31.0, "r²SCAN": 30.0}}], "electron_capture": {"reaction": "Mg_Si–P_Si(-2) + e⁻ → Mg_Si–P_Si(-3)", "centre": "repulsive", "energy_released_eV": {"HSE06": 2.4, "DD-r²SCAN": 2.91, "HISS": 2.64, "r²SCAN": 2.2}, "barrier_on_the_curves_eV": {"HSE06": 0.09, "r²SCAN": 0.06}, "Marcus's_barrier_eV": {"HSE06": 0.18, "DD-r²SCAN": 0.35, "HISS": 0.21, "r²SCAN": 0.16}, "emitted_light_eV": {"HSE06": 0.82, "DD-r²SCAN": 1.27, "HISS": 0.96, "r²SCAN": 0.66}, "its_width_at_0_K_eV": {"DD-r²SCAN": 0.73, "HISS": 0.74}, "absorbed_light_that_frees_the_carrier_eV": {"HSE06": 3.6, "DD-r²SCAN": 4.22, "HISS": 4.0, "r²SCAN": 3.25}, "doubts_on_the_cross_section": "A point charge overstates the repulsion of so heavy or weakly screened a carrier.", "direct_multiphonon_cross_section_at_300_K_cm²": {"HSE06": 2.8e-21, "DD-r²SCAN": 1.5e-22, "HISS": 1.3e-21, "r²SCAN": 5.6e-21}, "its_range_among_the_hybrids_in_decades": 1.3, "in_HSE06": {"coupling_eV_per_u½Å": 0.016, "coupling_taken_at": "Mg_Si–P_Si(-3)", "Sommerfeld_factor_at_300_K": 1.1e-05, "coefficient_at_300_K_cm³_per_s": 3.9e-14, "cross_section_cm²": {"150 K": 5e-23, "450 K": 2.2e-20}, "its_activation_energy_near_300_K_eV": 0.14}}, "hole_capture": {"reaction": "Mg_Si–P_Si(-3) + h⁺ → Mg_Si–P_Si(-2)", "centre": "attractive", "energy_released_eV": {"HSE06": 3.37, "DD-r²SCAN": 4.04, "HISS": 3.99, "r²SCAN": 2.79}, "barrier_rests_on_an_extended_curve_in": "HSE06, DD-r²SCAN and HISS", "barrier_on_the_curves_eV": {"r²SCAN": "not found, as the level stops moving"}, "Marcus's_barrier_eV": {"HSE06": 0.7, "DD-r²SCAN": 1.12, "HISS": 1.0, "r²SCAN": 0.43}, "emitted_light_eV": {"HSE06": 2.16, "DD-r²SCAN": 2.73, "HISS": 2.62, "r²SCAN": 1.74}, "its_width_at_0_K_eV": {"HSE06": 0.54, "DD-r²SCAN": 0.59, "HISS": 0.61, "r²SCAN": 0.47}, "absorbed_light_that_frees_the_carrier_eV": {"HSE06": 4.95, "DD-r²SCAN": 5.68, "HISS": 5.66, "r²SCAN": 4.33}, "doubts_on_the_cross_section": "An attractive centre often captures much faster through its hydrogen-like states.", "direct_multiphonon_cross_section_at_300_K_cm²": {"HSE06": 2.9e-21, "DD-r²SCAN": 2.8e-24, "HISS": 4.5e-23}, "its_range_among_the_hybrids_in_decades": 3.0, "in_HSE06": {"coupling_eV_per_u½Å": 0.066, "coupling_taken_at": "Mg_Si–P_Si(-2)", "Sommerfeld_factor_at_300_K": 62.0, "coefficient_at_300_K_cm³_per_s": 3.3e-14, "cross_section_cm²": {"150 K": 1.5e-21, "450 K": 1.2e-20}, "its_activation_energy_near_300_K_eV": 0.06}}, "agreement_between_methods": {"the_level_lies": {"in the gap's upper half": "HSE06, DD-r²SCAN, HISS and r²SCAN"}, "the_lower_barrier_on_the_curves_is": {"the electron's": "HSE06, DD-r²SCAN and HISS"}, "the_electron's_capture_is": {"inverted": "HSE06, DD-r²SCAN, HISS and r²SCAN"}, "the_hole's_capture_is": {"inverted": "HSE06, DD-r²SCAN, HISS and r²SCAN"}, "range_of_λ_among_the_hybrids_as_percent_of_its_mean": 9}, "atoms_in_HSE06": {"orbital_that_takes_the_carrier": "By Löwdin's projections at x = 0.5 and one k-point, which can make like atoms differ, it has 51% on P1 (mostly p), 14% on N1 (mostly p), 11% on N2 (mostly p) and 9% on N3 (mostly p), and 1% on the half of the atoms that is furthest from the defect.", "bonds_and_near_distances_that_change_most_Å_from_-2_to_-3": ["N3–P1 1.672 → 1.801", "N2–P1 1.655 → 1.747", "N1–P1 1.575 → 1.637", "Si1–N3 1.772 → 1.727", "Si2–N2 1.799 → 1.756", "N7–Mg1 1.977 → 2.014"], "columns": "atom | place at x = 0, in Å from the defect's middle | move to x = 1, in Å | moments at x = 0 and 1, in μB | Bader charges likewise", "nearest_atoms": ["P1 | 0.64 0.38 -0.98 | 0.31 0.23 0.00 | 0.48 0.00 | 2.75 2.08", "Mg1 | -0.33 -0.23 1.90 | 0.01 0.01 -0.08 | 0.01 0.00 | 1.71 1.71", "N1 | 0.74 -0.55 0.28 | 0.07 0.09 -0.04 | 0.12 0.00 | -2.25 -2.28", "N2 | -0.46 1.62 -0.94 | -0.01 0.01 0.01 | 0.11 0.00 | -2.29 -2.30", "N3 | 0.68 -0.47 -2.42 | 0.03 0.01 0.01 | 0.09 0.00 | -2.30 -2.28", "N4 | -1.97 -0.87 -0.94 | -0.04 -0.02 0.01 | 0.00 0.00 | -2.30 -2.31", "N5 | -2.12 -0.92 2.03 | 0.01 0.00 0.01 | 0.00 0.00 | -2.38 -2.38", "N6 | -0.50 1.72 1.98 | -0.02 0.01 -0.01 | 0.00 0.00 | -2.38 -2.38", "N7 | 0.61 -0.68 3.58 | -0.01 0.00 -0.03 | 0.00 0.00 | -2.38 -2.38", "Si1 | 2.21 -1.35 -2.42 | -0.03 0.00 0.00 | 0.01 0.00 | 3.19 3.18", "Si2 | -0.54 2.58 0.58 | -0.01 -0.01 -0.03 | 0.01 0.00 | 3.19 3.19"]}, "curves_in_HSE06": {"columns": "x | Q in u½Å | the cell's energy in eV above its own minimum, of Mg_Si–P_Si(-2) | of Mg_Si–P_Si(-3). Brackets mark a point that the curve leaves out, as one charge's electrons are changing their state there or before it, and a dash one that wasn't obtained.", "points": ["-2.21 | -5.20 | (1.937) | –", "-1.43 | -3.35 | 1.240 | (4.896)", "-0.83 | -1.96 | 0.545 | (3.720)", "-0.37 | -0.88 | 0.124 | 2.412", "0.00 | 0.00 | 0.000 | 1.376", "0.25 | 0.59 | 0.062 | 0.799", "0.50 | 1.18 | 0.254 | 0.362", "0.75 | 1.76 | 0.574 | 0.091", "1.00 | 2.35 | 0.996 | 0.000", "1.31 | 3.08 | (1.490) | 0.140", "1.64 | 3.86 | – | 0.592", "2.00 | 4.70 | – | 1.383", "2.39 | 5.62 | – | 2.573"]}, "host_crystal": {"primitive_cell_Å": ["0.0000 0.0000 -2.9061", "3.8027 -6.5865 0.0000", "-7.6055 0.0000 0.0000"], "supercell_matrix": [[0, 2, 1], [0, 1, -1], [-4, -1, 0]], "nearest_image_Å": 13.2, "means_over_directions_in_r²SCAN": {"optical_permittivity": 4.02, "static_permittivity": 7.75, "mean_longitudinal_optical_phonon_meV": 130}, "masses_of_one_band_and_valley_in_HSE06": {"electron": {"density_of_states": 0.71, "harmonic_mean": 0.47}, "hole": {"density_of_states": 1.0, "harmonic_mean": 0.96}}}, "notes_on_the_results": {"notes_with_values_in_HSE06_unless_they_name_another_method": ["This Mg_Si–P_Si(-2) lies 0.85 eV above the lowest that was found at that charge, and so is metastable. The level between the two charges' lowest states is at 4.22 eV from the valence band's edge.", "In Mg_Si–P_Si(-2), P has left its site.", "Mg_Si–P_Si(-2) is never the lowest charge (a negative U), by at least 0.72 eV: -1 and -3 are equal at 4.94 eV from the valence band's edge.", "In Mg_Si–P_Si(-3), P has left its site.", "In the search for starts this pair at -3 lay above its separated parts at every Fermi level, so there it isn't bound, and would last only while they can't move.", "In r²SCAN the level stops moving along the line before it reaches the valence band. An excited state, which an extended curve may follow, or other motions could still take it there, so this doesn't show that holes are captured slowly.", "In r²SCAN the carrier moves to other atoms on the way to the valence band, and the curves follow it. Its first orbital might still reach the band."]}, "run_times": ["HSE06 relaxation and search for lower electronic states in our DFT code, 4 runs (168 atoms): 17 to 37 s each on one H100.", "HSE06 in our DFT code: both charges' relaxations, the points of both curves, and the searches for lower electronic states (168 atoms): 153 s on one H100.", "HSE06 relaxation of the perfect supercell, and band edges in the primitive cell, in our DFT code (168 atoms): 27 s on one H200.", "HSE06 electron–phonon couplings with the band edges in our DFT code (168 atoms): 112 s on one H100.", "DD-r²SCAN in our DFT code: both charges' relaxations, the points of both curves, and the searches for lower electronic states (168 atoms): 154 s on one H100.", "DD-r²SCAN relaxation of the perfect supercell, and band edges in the primitive cell, in our DFT code (168 atoms): 17 s on one H200.", "HISS in our DFT code: both charges' relaxations, the points of both curves, and the searches for lower electronic states (168 atoms): 173 s on one H100.", "HISS relaxation of the perfect supercell, and band edges in the primitive cell, in our DFT code (168 atoms): 37 s on one H200.", "r²SCAN in our DFT code: both charges' relaxations, the points of both curves, and the searches for lower electronic states (168 atoms): 466 s on 32 vCPUs (Intel Xeon 6975P-C).", "r²SCAN relaxation of the perfect supercell, and band edges in the primitive cell, in our DFT code (168 atoms): 12 s on 32 vCPUs (AMD EPYC)."]}